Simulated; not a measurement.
{"formula": "Pd2CuAg3", "space_group": "P-1", "property": "relaxed structure and formation energy", "method": {"name": "r²SCAN", "program": "dft", "known_error": "On alloys and other crystals with few anions or none in our tests, it missed measured formation enthalpies by 0.05 eV per atom and volumes by 1.5% on average. Its competing phases and elements may have used any of our builds. Put on one zero, their energies agreed within 0.13 meV per atom in nine of ten, but about one magnetic run in fifty ended in another state."}, "notes": ["A learned potential took the relaxation's first steps, and DFT finished it. No distortion of lower symmetry was looked for, except any that an order of spins or orbitals brings, so the crystal may be unstable against one.", "The hull is built from a list of measured and predicted phases of these elements, in the same method. Most of those were relaxed by a learned potential and then loosely by DFT, which in a few left the potential's cell as it was.", "In our tests the cohesive energies of 22 transition metals missed by 0.4 eV per atom on average, and a compound carries its elements' errors in proportion.", "The states at the Fermi level are averaged over about 0.1 eV.", "A label such as Pd1 counts that element's sites, in the structure's order.", "The formation energy is relative to fcc Pd (ferromagnetic in r²SCAN, unlike the real metal; the moments lower that metal by about 10 meV per Pd atom), fcc Cu and fcc Ag.", "Our list of phases has no other structure of this formula, so none was compared."], "structure": {"cell": {"a": 4.846, "b": 6.317, "c": 6.834, "alpha": 111.75, "beta": 90.56, "gamma": 105.22}, "sites": [["Pd", "2i", 0.0566, 0.3843, 0.2997], ["Pd", "2i", 0.2927, 0.6206, 0.0386], ["Cu", "2i", 0.3769, 0.3863, 0.6306], ["Ag", "2i", 0.1274, 0.1291, 0.8755], ["Ag", "2i", 0.2057, 0.8713, 0.4554], ["Ag", "2i", 0.4652, 0.1376, 0.2171]], "relaxed_in": "r²SCAN", "before_relaxation": {"source": "a calculated one from the Alexandria database", "space_group": "P-1", "cell": {"a": 4.891, "b": 6.441, "c": 6.931, "alpha": 112.07, "beta": 90.18, "gamma": 105.47}, "sites": [["Pd", "2i", 0.0561, 0.3842, 0.299], ["Pd", "2i", 0.2922, 0.6196, 0.0376], ["Cu", "2i", 0.3773, 0.3866, 0.6306], ["Ag", "2i", 0.1273, 0.1289, 0.8754], ["Ag", "2i", 0.205, 0.87, 0.4549], ["Ag", "2i", 0.4648, 0.1369, 0.2168]]}}, "values": {"formation_energy_eV_per_atom": -0.035, "energy_above_hull_meV_per_atom": 56, "cohesive_energy_eV_per_atom": 3.49, "band_gap_eV": 0.0, "states_at_fermi_level_per_eV_per_atom": 0.3, "unenhanced_sommerfeld_coefficient_mJ_per_K2_per_mol_of_atoms": 0.72, "density_g_per_cm3": 10.7, "volume_Å3_per_atom": 15.51, "magnetic_order": "none", "dimensions_of_bonding": 3, "is_polar": false, "nearest_neighbours_Å": {"Cu–Ag": 2.68, "Pd–Cu": 2.69, "Pd–Ag": 2.74}, "neighbours": {"Pd1": "3 Cu (1 at 2.69, 1 at 2.72 and 1 at 2.80 Å), 3 Pd (1 at 2.72, 1 at 2.80 and 1 at 2.84 Å) and 6 Ag at 2.74 to 2.89 Å [cuboctahedron]", "Pd2": "2 Cu at 2.72 and 2.78 Å, 6 Ag at 2.76 to 2.91 Å and 4 Pd at 2.77 to 2.84 Å [cuboctahedron]", "Cu": "6 Ag at 2.68 to 2.90 Å, 5 Pd at 2.69 to 2.80 Å and 1 Cu at 2.78 Å [cuboctahedron]", "Ag1": "5 Pd at 2.76 to 2.89 Å, 6 Ag (1 at 2.76, 2 at 2.81 and 3 at 2.85 Å) and 1 Cu at 2.82 Å [cuboctahedron]", "Ag2": "3 Pd (1 at 2.74, 1 at 2.80 and 1 at 2.83 Å), 6 Ag at 2.76 to 2.83 Å and 3 Cu (1 at 2.79, 1 at 2.85 and 1 at 2.90 Å) [cuboctahedron]", "Ag3": "2 Cu at 2.68 and 2.78 Å, 6 Ag at 2.76 to 2.91 Å and 4 Pd at 2.77 to 2.91 Å [cuboctahedron]"}, "lowest_mixture_of_other_formulas": [{"formula": "PdAg3", "space_group": "P4/mmm", "share_of_atoms": 0.667, "formation_energy_eV_per_atom": -0.075, "structure_is_by_analogy": true}, {"formula": "PdCu", "space_group": "Pm-3m", "share_of_atoms": 0.333, "formation_energy_eV_per_atom": -0.124, "structure_is_from": "the Materials Project"}], "energy_above_that_mixture_meV_per_atom": 56}, "notes_on_the_results": {"notes": ["No lower state came from starting with parallel spins."]}, "run_times": {"relaxation_and_ground_state": ["The learned potential PET-MAD, first guess at the structure, which DFT may not use (12 atoms): 11 s on 4 vCPUs (AMD EPYC).", "r²SCAN single point (12 atoms, 48 k-points, spin-polarised): 24 s on 4 vCPUs (Intel Xeon).", "r²SCAN single point, 4 runs (12 atoms): from 10 s (180 k-points, spin-polarised, light settings) to 39 s (490 k-points) on 16 vCPUs, summing to 82 s.", "r²SCAN relaxation (12 atoms, 240 k-points, 5 steps): 58 s on 16 vCPUs (Intel Xeon).", "r²SCAN single point with band energies (12 atoms, 240 k-points, bands at 594 k-points): 27 s on 16 vCPUs (Intel Xeon).", "Together these used 47 vCPU-minutes."]}}